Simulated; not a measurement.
{"formula": "Sr4Rh2Zn3", "space_group": "C2/m", "property": "orbital make-up of the electronic states", "method": {"name": "r²SCAN, with Löwdin's projections of the states", "program": "our DFT code", "known_error": "In our tests on 61 crystals, our DFT code and VASP agreed within 0.05 eV on a centre and 1 point on a share nine times in ten, but another choice of orbitals often changes a share by 10 to 60% of itself, and typically moves a centre by 0.1 eV, or by 0.3 for an early metal's d and 0.7 for a metal's p."}, "notes": ["Our DFT code projects the states on free atoms' orbitals, made orthogonal by Löwdin's method, and our own script averages over energy, so counts and shares are approximate.", "A shell's centre is the mean energy of the middle 80% of its filled states, over all its element's atoms, and its marks are the means around their 10% and 90% points. Its count includes its share of the bonds, so a formally empty shell has one too.", "In our tests against measurement (in arXiv:1505.05245 and arXiv:2007.11150), r²SCAN put the d states of Zn and Cd 1.6 to 3.2 eV too high.", "Energies are from the Fermi level, and states are counted down to −12 eV, or −17 for Zn 3d. A shell may have gaps between its marks, so its centre is a mean and needn't be a level. Weight in a distant band can pull a mark far out, and the centre too.", "Densities of states are of both spins, and are converged to about 5%, except beside narrow peaks and in dips. Those at the Fermi level are averaged over about 0.1 eV, so beside a steep edge they take in its tail.", "The rest of the states lies in shells that aren't named, such as most elements' outer s, or in no orbital, as between the atoms. Most metals' empty p shells aren't projected on, so their neighbours' counts and shares take in part of that weight.", "The empty d shell of Sr is projected on for the shares, and not for the counts.", "The d shell of Sr is wide enough to take in part of the neighbours' states, so its weight at the Fermi level can be too high."], "values": {"filled_shells": {"Rh 4d": {"electrons_per_atom": 9.0, "centre_eV": -1.96, "lower_mark_eV": -3.2, "upper_mark_eV": -1.1}, "Zn 3d": {"electrons_per_atom": 10.0, "centre_eV": -7.15, "lower_mark_eV": -7.4, "upper_mark_eV": -7.0}}, "states_at_the_fermi_level_per_eV_per_atom": 0.56, "mean_states_per_eV_per_atom_in_ranges_from_the_fermi_level": {"−1.5 to 0 eV": 0.67, "−0.3 to 0 eV": 0.56, "0 to 0.3 eV": 0.54, "0 to 1.5 eV": 0.61}, "shares_at_the_fermi_level_percent": {"Sr 4d": 49, "Rh 4d": 15, "Zn 3d": 1, "the rest": 36}, "states_at_the_fermi_level_per_eV_per_atom_of_its_element": {"Sr 4d": 0.62, "Rh 4d": 0.38, "Zn 3d": 0.009}}, "structure": {"cell": {"a": 16.585, "b": 4.107, "c": 7.562, "beta": 110.09}, "sites": [["Sr", "4i", 0.2304, 0, 0.1897], ["Sr", "4i", 0.4285, 0, 0.6302], ["Rh", "4i", 0.4125, 0, 0.0477], ["Zn", "2a", 0, 0, 0], ["Zn", "4i", 0.0968, 0, 0.7649]], "relaxed_in": "r²SCAN", "starting_structure": "a calculated one from the Alexandria database"}, "ground_state": {"method": "r²SCAN", "program": "our DFT code", "energy_above_hull_meV_per_atom": 36, "magnetic_order": "none"}, "notes_on_the_results": {"notes": ["Within 1.5 eV of the Fermi level the density of states, per eV and atom and averaged over about 0.1 eV, is highest (1.33) at −1.35 eV. It stays above half of that from −2.78 to −1.12 eV, which reaches beyond those 1.5 eV. Within 1.5 eV of the Fermi level it is lowest (0.45) at +0.90 eV."]}, "run_times": {"this_property": ["Our DFT code, r²SCAN single point with density of states, 2 runs (9 atoms, 405 k-points, 2,890-point k-mesh for the density of states): 69 to 71 s each on 16 vCPUs (AMD EPYC).", "Of these, the runs added for the analysis of the shells (methods run: r²SCAN) used 18 vCPU-minutes.", "Of these, the runs added for the analysis of the Fermi level (methods run: r²SCAN) used 19 vCPU-minutes.", "A calculation may also rest on runs that weren't added for it."]}}